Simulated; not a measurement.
{"formula": "Cu2Ga2Te3S", "space_group": "C2", "property": "surface energy and band edges", "of": {"face": "(1 1 -1)", "terminations": ["GaTe, with Te at 0.17 Å beneath it as cut", "CuGaTeS, with Cu at 1.85 Å beneath it as cut"]}, "method": {"name": "r²SCAN+rVV10 on a slab, with HSE06 for the band edges that are marked so", "program": "dft", "known_error": "In our tests on ten faces, ionisation energies were on average 0.4 eV off in HSE06 and 0.8 in r²SCAN, and up to 1.1 and 1.7 too low (MgO), and seven faces' affinities 0.3 and 0.4 eV off on average, and up to 0.9 and 1.2; the surface energy is untested."}, "notes": ["The cut breaks 4.2 Cu–Te (2.56 to 2.59 Å), 2.1 Ga–S (2.34 Å) and 2.1 Ga–Te (2.62 Å) bonds per nm², for the two new faces together.", "The slab's two sides differ, so its energy and stress are their means, and any pair of numbers is in the order of the terminations.", "The slab is bare and stoichiometric. A learned potential (PET-OMat) chose its cut and starting positions, from which r²SCAN+rVV10 relaxed it, with its middle held. A reconstruction may have been missed.", "The values leave out spin–orbit coupling.", "The remaining notes are on the crystal's structure and ground state.", "r²SCAN+rVV10 puts Cu's and Ag's filled d levels too high, so such a compound's gap is typically 0.6 to 1.1 eV too narrow, and can close."], "structure": {"cell": {"a": 12.885, "b": 5.837, "c": 5.816, "beta": 116.17}, "sites": [["Cu", "4c", 0.113, 0, 0.8357], ["Ga", "4c", 0.1194, 0.4545, 0.3866], ["Te", "2a", 0, 0.7312, 0], ["Te", "4c", 0.2495, 0.7221, 0.7656], ["S", "2b", 0, 0.2252, 0.5]], "relaxed_in": "r²SCAN+rVV10", "starting_structure": "a calculated one, made by putting other elements into a structure from the Materials Project or the Crystallography Open Database and relaxing it with the learned potential PET-OMat", "slab": {"atoms": 40, "thickness_A": 20.6, "surface_cell": {"a": 7.07, "b": 7.13, "gamma": 109.1}}}, "values": {"mean_surface_energy_J_per_m2": 0.51, "ionisation_energy_eV": [4.91, 4.87], "electron_affinity_eV": [4.1, 4.06], "ionisation_energy_hse06_eV": [5.37, 5.28], "electron_affinity_hse06_eV": [3.89, 3.8], "mean_tensile_surface_stress_averaged_over_directions_N_per_m": 0.5, "outer_atoms_move_out_from_slab_middle_A": [{"Ga": -0.71, "Te": 0.07}, {"Ga": -0.52, "Cu": -0.52, "S": 0.2, "Te": 0.05}]}, "ground_state": {"method": "r²SCAN+rVV10", "program": "dft", "energy_above_hull_meV_per_atom": 29, "magnetic_order": "none"}, "notes_on_the_results": {"notes": ["Another cut of this face gives 0.52 J/m², as the mean of its two sides."]}, "run_times": {"this_property": ["The learned potential PET-OMat, first guess at the structure, which DFT may not use (8 atoms): 8 s on 4 vCPUs (Intel Xeon).", "The learned potential PET-OMat, screening and relaxations of candidate slabs, 3 runs (at most 128 atoms): from 50 s (1 face) to 4.1 min (15 faces) on 16 vCPUs, summing to 6.0 min.", "r²SCAN+rVV10 single point, 16 runs (cell with vacuum): from 17 s (24 atoms, 9 k-points) to 51 s (40 atoms, 16 k-points) on 16 vCPUs (AMD EPYC), summing to 8.9 min.", "r²SCAN+rVV10 single point, 3 runs (8 atoms): from 30 s to 37 s (both of those: 140 k-points) on 4 vCPUs (AMD EPYC), summing to 99 s.", "r²SCAN+rVV10 relaxation in a fixed cell, 8 runs (16 k-points, cell with vacuum): from 41 s (24 atoms, 6 steps) to 88 s (40 atoms, 5 steps) on 16 vCPUs, summing to 8.4 min.", "r²SCAN+rVV10 single point with band energies, 4 runs (cell with vacuum): from 73 s (32 atoms, 20 k-points, bands at 29 k-points) to 1.9 min (40 atoms, 16 k-points, bands at 20 k-points) on 16 vCPUs (AMD EPYC), summing to 6.0 min.", "r²SCAN+rVV10 single point with band energies, 2 runs (8 atoms, bands at 1 k-point): 12 s (75 k-points) and 25 s (5×5×5 k-mesh) on 4 vCPUs (AMD EPYC).", "HSE06 single point with band energies (8 atoms, 75 k-points, bands at 2 k-points): 30 s on 16 vCPUs (AMD EPYC).", "HSE06 single point, 4 runs (24 atoms, 9 k-points, cell with vacuum): 8.5 to 13 min each on 16 vCPUs (AMD EPYC), summing to 39 min.", "Together these used 19 vCPU-hours.", "These runs were for 4 cuts of its faces together."]}}